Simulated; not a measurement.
{"formula": "Cs2LiCeI6", "space_group": "Fm-3m", "property": "Bader charges", "method": {"name": "r²SCAN+U (U = 1 eV on Ce), with Bader's analysis of the density", "program": "our DFT code", "known_error": "In our tests on over 100 crystals, our DFT code's and VASP's mean charges of an element differed by 0.01 e in the median, and by about 0.3 e at most, in perchlorates, where our DFT code's match a calculation with all the electrons."}, "notes": ["A Bader charge is not an oxidation state: in a salt it's usually smaller, and in an alloy it also counts how the atoms share the space.", "Our own script averages the atoms' charges, and gives any maximum of the density on a bond between two like atoms of a non-metal or metalloid to those atoms.", "The values leave out spin–orbit coupling.", "The remaining notes are on the crystal's structure and ground state.", "In our tests on UO₂, CeO₂ and CeF₃, the gap in r²SCAN+U was about 1 to 3 eV too narrow (against the measured gaps in Chen and Kaltsoyannis, J. Phys. Chem. C 126, 11426, 2022; Lukens et al., Chemical Science, 2023; and Itoh et al., Journal of Luminescence, 2009).", "r²SCAN+U can choose the wrong magnetic order, or give one to a crystal that really has none."], "caution": "The crystal's structure or ground state is in some doubt; see the notes after the results.", "values": {"mean_charges_e": {"Cs": 0.87, "Li": 0.91, "Ce": 1.85, "I": -0.75}, "mean_basin_volumes_Å3": {"Cs": 45.0, "Li": 4.3, "Ce": 21.9, "I": 55.6}}, "structure": {"cell": {"a": 12.201}, "sites": [["Cs", "8c", 0.25, 0.25, 0.25], ["Li", "4a", 0, 0, 0], ["Ce", "4b", 0.5, 0.5, 0.5], ["I", "24e", 0.2443, 0, 0]], "relaxed_in": "r²SCAN+U (U = 1 eV on Ce)", "starting_structure": "a calculated one from the Materials Project"}, "ground_state": {"method": "r²SCAN+U", "program": "our DFT code", "energy_above_hull_meV_per_atom": 8, "magnetic_order": "ferromagnetic", "kind_of_order_is_decided_in_this_method": false}, "notes_on_the_results": {"notes": ["The remaining notes are on the crystal's structure and ground state.", "The competing phase LiI in space group P6_3mc has its ions in tetrahedra, and isn't the usual form, which is rock salt.", "The magnetic order is undecided, since the lowest states are too close to rank with confidence. The spins lie 8.6 Å or more apart and hardly couple, so they would be paramagnetic at all but the lowest temperatures."]}, "run_times": {"this_property": ["Our DFT code, r²SCAN+U single point with Bader charges (10 atoms, 128 k-points, spin-polarised): 1.7 min on 4 vCPUs (Intel Xeon)."]}}